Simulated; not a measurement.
{"formula": "Na2ZrSi4O11·2H2O", "space_group": "P2_1/c", "property": "orbital make-up of the electronic states", "method": {"name": "r²SCAN, with Löwdin's projections of the states", "program": "our DFT code", "known_error": "In our tests on 61 crystals, our DFT code and VASP agreed within 0.05 eV on a centre and 1 point on a share nine times in ten, but another choice of orbitals often changes a share by 10 to 60% of itself, and typically moves a centre by 0.1 eV, or by 0.3 for an early metal's d and 0.7 for a metal's p."}, "notes": ["Our DFT code projects the states on free atoms' orbitals, made orthogonal by Löwdin's method, and our own script averages over energy, so counts and shares are approximate.", "A shell's centre is the mean energy of the middle 80% of its filled states, over all its element's atoms, and its marks are the means around their 10% and 90% points. Its count includes its share of the bonds, so a formally empty shell has one too.", "What a shell has below the lowest energy that is counted, as in the 2s bands of N, O and F, is left out, so its count can be short.", "Energies are from the valence-band top, and states are counted down to −12 eV. A shell may have gaps between its marks, so its centre is a mean and needn't be a level. Weight in a distant band can pull a mark far out, and the centre too.", "The shares of the highest filled and the lowest empty state are means over any states that are degenerate with them. Those within 0.3 eV can differ, since a flatter band nearby can outweigh that state.", "The rest of the states lies in shells that aren't named, such as most elements' outer s, or in no orbital, as between the atoms. At the lowest empty state it is so large that the named shells are a poor description. Most metals' empty p shells aren't projected on, so their neighbours' counts and shares take in part of that weight.", "The remaining notes are on the crystal's structure and ground state.", "The gap in r²SCAN is typically 20 to 30% too narrow, by our tests."], "structure": {"cell": {"a": 9.187, "b": 8.819, "c": 7.566, "beta": 113.33}, "sites": [["Na", "4e", 0.2062, 0.1873, 0.7127], ["Zr", "2a", 0, 0, 0], ["H", "4e", 0.3445, 0.1114, 0.1061], ["H", "4e", 0.4813, 0.21, 0.0918], ["Si", "4e", 0.1687, 0.6569, 0.1995], ["Si", "4e", 0.3185, 0.5585, 0.9133], ["O", "2d", 0.5, 0, 0.5], ["O", "4e", 0.0286, 0.7333, 0.5643], ["O", "4e", 0.1153, 0.533, 0.3165], ["O", "4e", 0.2155, 0.0425, 0.2308], ["O", "4e", 0.25, 0.5537, 0.081], ["O", "4e", 0.3153, 0.7363, 0.847], ["O", "4e", 0.3666, 0.1996, 0.0437]], "relaxed_in": "r²SCAN", "starting_structure": "a calculated one from the Materials Project"}, "values": {"filled_shells": {"Zr 4d": {"electrons_per_atom": 1.7, "centre_eV": -2.98, "lower_mark_eV": -4.9, "upper_mark_eV": -1.2}, "H 1s": {"electrons_per_atom": 0.4, "centre_eV": -6.41, "lower_mark_eV": -7.1, "upper_mark_eV": -3.4}, "Si 3p": {"electrons_per_atom": 0.9, "centre_eV": -4.33, "lower_mark_eV": -6.9, "upper_mark_eV": -1.7}, "O 2p": {"electrons_per_atom": 5.1, "centre_eV": -2.51, "lower_mark_eV": -6.2, "upper_mark_eV": -0.5}}, "shares_within_0.3_eV_of_the_valence_band_top_percent": {"O 2p": 97, "Si 3p": 1, "Zr 4d": 1, "the rest": 2}, "shares_within_0.3_eV_of_the_conduction_band_bottom_percent": {"Zr 4d": 79, "O 2p": 10, "Si 3p": 2, "H 1s": 1, "the rest": 8}, "shares_of_the_highest_filled_state_percent": {"O 2p": 98, "the rest": 1}, "shares_of_the_lowest_empty_state_percent": {"H 1s": 11, "Si 3p": 2, "Zr 4d": 2, "O 2p": 1, "the rest": 84}}, "ground_state": {"method": "r²SCAN", "program": "our DFT code", "energy_above_hull_meV_per_atom": 0, "magnetic_order": "none"}, "run_times": {"this_property": ["Our DFT code, r²SCAN single point with density of states (48 atoms, 36 k-points, 392-point k-mesh for the density of states): 2.6 min on 16 vCPUs (Intel Xeon)."]}}